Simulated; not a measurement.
{"material": "amorphous Al₀.₉Ba₀.₁O₁.₄₅ on monolayer MoSe₂", "family": "amorphous insulators on monolayer channels", "design": {"channel": "MoSe2", "host": "Al", "guest": "Ba", "share": 0.1, "nitrogen": 0}, "what": "one periodic stack of amorphous Al₀.₉Ba₀.₁O₁.₄₅ and monolayer MoSe₂, with two interfaces", "formula": "Al52Ba6Mo12H8O88Se24", "method": "A stack is periodic, with one perfect trigonal prismatic sheet of 12 formula units between the two faces of a film of the insulator. The film was melted and quenched alone by the learned potential PET-MAD, with every mass set to 25 u, and four hydrogens on each face, which extra anions balance (two H₂O in an oxide). Restraints kept it within 21 Å, the anions apart, and each hydrogen on an anion near its face. That potential, with D3's dispersion, laid the sheet on the film and set the stack's height. Then r²SCAN+rVV10 relaxed its atoms for up to about eight steps at Γ, and r²SCAN at one other k-point lined up the sheet and the film's middle by the potentials at their atoms. The insulator's edges are medians over 6 cells of the glass alone, which PET-MAD quenched and r²SCAN relaxed. They are from PBE0 with 1/ε∞ of exact exchange, in one snapshot of PET-MAD's zero-point and 300 K vibrations. The sheet is cut from the 2H crystal, as r²SCAN+rVV10 relaxes that. Its edges are the free sheet's in HSE06, each moved as spin–orbit coupling moves r²SCAN's. The code is our DFT code, but for the crystal, the spin–orbit shifts and the glass's ε∞, which are VASP's.", "check_against_measurements": {"summary": "This method failed its check, against 20 barriers for holes by photoemission on MoS₂ and WS₂ of one or more layers. A change of insulator was 1.31 eV off (root mean square), where 0.5 was allowed and predicting no change gives 1.28. The values were 1.0 eV off, and the worst, one each of TiO₂ and ZnO, 2.5 eV. Three changes of channel on silica were 0.95 eV off, against 0.57. Six conduction edges by internal photoemission were from 0.4 eV too low to 1.4 eV too high. These figures are from before hydrogen was tethered to the anions in the melt. The channel's gap, which the barrier for electrons subtracts, is unchecked, as are the density, the permittivity and the bonds.", "properties": {}}, "caveats": ["The barriers rest on the dipoles of the film's faces, which the potential and the assumed amount of hydrogen set, and the standard errors leave that out. The potential feels no long-range field, and nothing keeps a film unpolarised. So a stack's barriers are for the film's middle, between faces whose own can differ by 2 eV. An insulator that is grown on a sheet may meet it quite differently, and its screening of the sheet's gap isn't included.", "A stack has a gap if r²SCAN gives it over 0.3 eV at its one k-point. The others are averaged in, and the mean is unsound if they are the majority.", "By our own rule, a cell is partly crystallised if its cations' strongest Bragg peak is over half a perfect crystal's. Glassy ones have 0.15 to 0.4 of it, and some lie between.", "The hybrid's gaps of these glasses can miss those of real films by about 2 eV either way. Silica's is 9.9 eV against a measured 8.9 (Afanas'ev and Stesmans, 2000).", "The quick quench leaves defects in some films, such as molecules of water, or silicon with under four anions."], "this_stack": {"electron_barrier_ev": 2.291, "hole_barrier_ev": 3.091, "r2scan_gap_at_one_k_point_ev": 1.953}, "mean_of_all_stacks": {"electron_barrier_ev": 2.26, "hole_barrier_ev": 3.121, "percent_with_a_gap": 100.0}, "partly_crystallised": false, "strongest_bragg_peak_of_the_cations": 0.147, "closest_pair_across_without_hydrogen": {"atoms": "Se–O", "angstrom": 2.88}, "hydrogens_on_no_anion": 0, "oxygens_with_two_or_more_hydrogens": 0, "quench_ps": 14.4, "structure_from_learned_potential": {"lattice_angstrom": [[11.46, 0.0, 0.0], [-5.73, 9.924, 0.0], [0.0, 0.0, 26.595]], "sites_fractional": [["Mo", 0.1611, 0.6689, 0.0588], ["Se", 0.8279, 0.3369, 0.9957], ["Se", 0.8272, 0.3366, 0.1203], ["Mo", 0.3281, 0.0046, 0.0592], ["Se", 0.9957, 0.6712, 0.9974], ["Se", 0.9949, 0.671, 0.1208], ["Mo", 0.162, 0.1714, 0.0592], ["Se", 0.8266, 0.8397, 0.9988], ["Se", 0.8284, 0.8382, 0.122], ["Mo", 0.3279, 0.5032, 0.0585], ["Se", 0.9941, 0.1694, 0.9968], ["Se", 0.9961, 0.1724, 0.1215], ["Mo", 0.4959, 0.8372, 0.0588], ["Se", 0.161, 0.5033, 0.9963], ["Se", 0.161, 0.5032, 0.121], ["Mo", 0.4941, 0.3375, 0.0586], ["Se", 0.1607, 0.0041, 0.997], ["Se", 0.1622, 0.0045, 0.1218], ["Mo", 0.661, 0.6711, 0.0596], ["Se", 0.3273, 0.3367, 0.9961], ["Se", 0.3286, 0.3381, 0.1211], ["Mo", 0.8276, 0.0056, 0.06], ["Se", 0.4957, 0.6706, 0.9965], ["Se", 0.4932, 0.6699, 0.1214], ["Mo", 0.6606, 0.1706, 0.0583], ["Se", 0.3293, 0.837, 0.9976], ["Se", 0.3271, 0.8355, 0.12], ["Mo", 0.8282, 0.5033, 0.0588], ["Se", 0.4935, 0.1705, 0.9964], ["Se", 0.4947, 0.1717, 0.1206], ["Mo", 0.9948, 0.8384, 0.0593], ["Se", 0.6624, 0.5054, 0.9969], ["Se", 0.6617, 0.5039, 0.1209], ["Mo", 0.9945, 0.3368, 0.0586], ["Se", 0.6622, 0.0043, 0.9962], ["Se", 0.6596, 0.0049, 0.1214], ["O", 0.2704, 0.8616, 0.4783], ["O", 0.3253, 0.1012, 0.6599], ["Al", 0.1587, 0.285, 0.6028], ["O", 0.5406, 0.5622, 0.5655], ["O", 0.5571, 0.3064, 0.5413], ["O", 0.2177, 0.9207, 0.7376], ["Al", 0.9009, 0.9538, 0.7198], ["O", 0.9133, 0.7106, 0.2553], ["O", 0.6615, 0.6852, 0.6554], ["Ba", 0.5516, 0.8579, 0.6691], ["O", 0.5684, 0.0427, 0.5416], ["Al", 0.6774, 0.7165, 0.5908], ["O", 0.0799, 0.0401, 0.7335], ["Al", 0.6565, 0.8563, 0.3172], ["O", 0.3101, 0.2909, 0.5764], ["Al", 0.6629, 0.8176, 0.7925], ["Al", 0.6391, 0.5321, 0.8015], ["O", 0.8868, 0.6227, 0.655], ["Al", 0.4892, 0.5376, 0.328], ["O", 0.351, 0.6258, 0.7095], ["O", 0.6287, 0.8339, 0.5774], ["Al", 0.9145, 0.9864, 0.3539], ["O", 0.5759, 0.9493, 0.3128], ["O", 0.0528, 0.8502, 0.8149], ["O", 0.08, 0.6788, 0.3234], ["Al", 0.9339, 0.7192, 0.7732], ["O", 0.4983, 0.1533, 0.2909], ["O", 0.7854, 0.36, 0.7964], ["O", 0.8092, 0.6503, 0.8198], ["O", 0.333, 0.0627, 0.5605], ["O", 0.7916, 0.9617, 0.7624], ["Al", 0.9709, 0.7514, 0.6103], ["O", 0.7204, 0.9762, 0.4792], ["O", 0.4108, 0.9675, 0.3798], ["O", 0.1159, 0.579, 0.6513], ["O", 0.5535, 0.2364, 0.7326], ["Al", 0.7662, 0.8772, 0.4431], ["Al", 0.293, 0.7179, 0.4789], ["O", 0.5162, 0.8141, 0.7736], ["Ba", 0.3261, 0.7233, 0.3298], ["O", 0.0107, 0.9057, 0.3391], ["Al", 0.2109, 0.6885, 0.5955], ["Ba", 0.3317, 0.8434, 0.8089], ["Al", 0.2008, 0.4382, 0.8202], ["Al", 0.9545, 0.4801, 0.8048], ["O", 0.5466, 0.6925, 0.2985], ["O", 0.7404, 0.898, 0.3775], ["Al", 0.3804, 0.0111, 0.6162], ["Al", 0.9809, 0.5097, 0.3412], ["O", 0.704, 0.4909, 0.4315], ["O", 0.3282, 0.6129, 0.6034], ["O", 0.2028, 0.853, 0.8927], ["O", 0.7615, 0.3532, 0.4859], ["O", 0.4463, 0.7541, 0.5085], ["O", 0.9441, 0.9792, 0.4289], ["Ba", 0.7862, 0.2778, 0.581], ["O", 0.4745, 0.1525, 0.4626], ["O", 0.8217, 0.9294, 0.2895], ["Al", 0.4994, 0.225, 0.6689], ["Al", 0.641, 0.3292, 0.3092], ["O", 0.8581, 0.7989, 0.5835], ["Al", 0.486, 0.1297, 0.5273], ["O", 0.0588, 0.343, 0.5736], ["O", 0.2183, 0.3742, 0.4099], ["O", 0.0136, 0.6046, 0.8569], ["O", 0.662, 0.2301, 0.3593], ["Al", 0.3057, 0.3638, 0.4624], ["Al", 0.5413, 0.0688, 0.3377], ["O", 0.2085, 0.0141, 0.4119], ["Al", 0.4892, 0.3868, 0.5812], ["O", 0.3787, 0.9625, 0.2131], ["O", 0.3026, 0.6096, 0.8208], ["O", 0.9696, 0.5126, 0.2157], ["O", 0.6928, 0.7192, 0.4691], ["O", 0.1016, 0.953, 0.5118], ["O", 0.0905, 0.4358, 0.3463], ["Al", 0.3535, 0.0685, 0.2526], ["O", 0.0318, 0.386, 0.8176], ["Al", 0.4169, 0.6112, 0.5479], ["Al", 0.1843, 0.0261, 0.3461], ["O", 0.8381, 0.3798, 0.6894], ["O", 0.6114, 0.5692, 0.875], ["Al", 0.0998, 0.0335, 0.4549], ["Al", 0.043, 0.7972, 0.298], ["O", 0.9903, 0.6024, 0.7533], ["Al", 0.3425, 0.3138, 0.8139], ["O", 0.2423, 0.195, 0.3372], ["Al", 0.5976, 0.3432, 0.4714], ["Al", 0.4122, 0.6215, 0.7688], ["Al", 0.0344, 0.7727, 0.876], ["O", 0.1936, 0.3587, 0.6608], ["O", 0.871, 0.7808, 0.7265], ["O", 0.2978, 0.474, 0.5095], ["O", 0.579, 0.637, 0.7787], ["O", 0.0352, 0.3761, 0.4695], ["O", 0.3079, 0.416, 0.7767], ["O", 0.3034, 0.1439, 0.8032], ["Al", 0.1299, 0.4441, 0.5218], ["Al", 0.3485, 0.0003, 0.4327], ["O", 0.9064, 0.7697, 0.9086], ["Al", 0.4881, 0.1962, 0.7954], ["Al", 0.161, 0.3105, 0.3476], ["O", 0.7227, 0.8451, 0.854], ["Al", 0.1008, 0.797, 0.5088], ["O", 0.6833, 0.3992, 0.2389], ["O", 0.5527, 0.3777, 0.6402], ["O", 0.1834, 0.6203, 0.5303], ["O", 0.9983, 0.1622, 0.3516], ["Al", 0.5971, 0.9093, 0.5249], ["O", 0.3142, 0.4245, 0.3063], ["Al", 0.8544, 0.5388, 0.25], ["O", 0.8271, 0.4543, 0.3095], ["Al", 0.7267, 0.3675, 0.7362], ["O", 0.5291, 0.4035, 0.3135], ["O", 0.8644, 0.9895, 0.6606], ["Al", 0.1179, 0.4677, 0.4146], ["O", 0.2471, 0.6351, 0.423], ["O", 0.3303, 0.8451, 0.622], ["O", 0.0918, 0.7465, 0.5745], ["Ba", 0.8177, 0.1942, 0.4201], ["Al", 0.248, 0.5273, 0.6616], ["O", 0.0752, 0.1085, 0.5846], ["O", 0.5293, 0.0904, 0.824], ["Al", 0.7508, 0.6324, 0.6898], ["O", 0.477, 0.4079, 0.4665], ["Al", 0.9715, 0.5447, 0.686], ["Al", 0.1743, 0.9931, 0.6885], ["Ba", 0.7587, 0.1226, 0.8327], ["O", 0.9677, 0.6661, 0.4804], ["O", 0.955, 0.4859, 0.4058], ["Al", 0.8629, 0.5127, 0.4528], ["O", 0.2076, 0.1925, 0.4844], ["O", 0.3337, 0.2049, 0.2368], ["O", 0.704, 0.5108, 0.7384], ["Al", 0.9491, 0.9651, 0.6127], ["O", 0.055, 0.9065, 0.6427], ["Al", 0.3579, 0.2977, 0.2906], ["O", 0.5107, 0.579, 0.3897], ["O", 0.2403, 0.3306, 0.8626], ["O", 0.5148, 0.3598, 0.8146], ["Al", 0.6036, 0.5687, 0.4373], ["O", 0.2164, 0.95, 0.2928], ["Al", 0.766, 0.7284, 0.8736], ["Al", 0.1617, 0.997, 0.7808], ["O", 0.548, 0.1211, 0.6366], ["Al", 0.213, 0.1204, 0.5453], ["H", 0.8411, 0.8691, 0.2705], ["H", 0.6093, 0.3899, 0.219], ["H", 0.4696, 0.98, 0.2118], ["H", 0.9565, 0.4233, 0.2165], ["H", 0.2359, 0.3184, 0.8986], ["H", 0.2356, 0.8774, 0.9266], ["H", 0.0683, 0.5853, 0.8794], ["H", 0.6024, 0.5025, 0.8992]]}, "structure_after_r2scan": {"lattice_angstrom": [[11.46, 0.0, 0.0], [-5.73, 9.924, 0.0], [0.0, 0.0, 26.595]], "sites_fractional": [["Mo", 0.1143, 0.6381, 0.0621], ["Se", 0.7823, 0.3064, 0.999], ["Se", 0.783, 0.3069, 0.1241], ["Mo", 0.2825, 0.9735, 0.0627], ["Se", 0.9498, 0.6406, 0.9996], ["Se", 0.9487, 0.6404, 0.1244], ["Mo", 0.1158, 0.1403, 0.0619], ["Se", 0.7809, 0.8073, 0.0004], ["Se", 0.7821, 0.8068, 0.1251], ["Mo", 0.2827, 0.4736, 0.061], ["Se", 0.9482, 0.1388, 0.9994], ["Se", 0.9498, 0.141, 0.1246], ["Mo", 0.4496, 0.8064, 0.0629], ["Se", 0.1152, 0.4732, 0.9986], ["Se", 0.1167, 0.4725, 0.124], ["Mo", 0.4483, 0.3064, 0.061], ["Se", 0.1154, 0.9731, 0.0002], ["Se", 0.1154, 0.9736, 0.1251], ["Mo", 0.615, 0.6406, 0.0623], ["Se", 0.2811, 0.3061, 0.9986], ["Se", 0.283, 0.3075, 0.124], ["Mo", 0.7819, 0.9738, 0.0625], ["Se", 0.4502, 0.6417, 0.9994], ["Se", 0.4478, 0.6385, 0.1249], ["Mo", 0.6152, 0.1402, 0.0617], ["Se", 0.2836, 0.8057, 0.0013], ["Se", 0.28, 0.8042, 0.1248], ["Mo", 0.7831, 0.4735, 0.0617], ["Se", 0.4479, 0.1385, 0.9991], ["Se", 0.4495, 0.1424, 0.124], ["Mo", 0.9484, 0.8067, 0.062], ["Se", 0.6163, 0.4745, 0.9994], ["Se", 0.6147, 0.4725, 0.1237], ["Mo", 0.9493, 0.3065, 0.0615], ["Se", 0.6153, 0.9729, 0.9998], ["Se", 0.6156, 0.9746, 0.1251], ["O", 0.279, 0.8661, 0.4776], ["O", 0.3372, 0.1103, 0.6591], ["Al", 0.1704, 0.2916, 0.602], ["O", 0.5514, 0.57, 0.5647], ["O", 0.5671, 0.3134, 0.5397], ["O", 0.2336, 0.9348, 0.7378], ["Al", 0.9109, 0.9625, 0.7186], ["O", 0.9261, 0.7126, 0.2532], ["O", 0.6716, 0.6933, 0.6546], ["Ba", 0.5601, 0.8656, 0.6683], ["O", 0.5799, 0.0501, 0.5403], ["Al", 0.6889, 0.7248, 0.5899], ["O", 0.09, 0.0484, 0.7329], ["Al", 0.6665, 0.8616, 0.3144], ["O", 0.3213, 0.297, 0.5753], ["Al", 0.6716, 0.828, 0.7918], ["Al", 0.6489, 0.5439, 0.802], ["O", 0.8986, 0.6317, 0.6552], ["Al", 0.5015, 0.5428, 0.3247], ["O", 0.3608, 0.6338, 0.709], ["O", 0.6456, 0.8463, 0.5764], ["Al", 0.925, 0.9931, 0.3511], ["O", 0.5851, 0.954, 0.3106], ["O", 0.0629, 0.8609, 0.8142], ["O", 0.0894, 0.6841, 0.324], ["Al", 0.9424, 0.729, 0.7731], ["O", 0.5071, 0.1571, 0.2908], ["O", 0.7964, 0.3737, 0.797], ["O", 0.8188, 0.6628, 0.8201], ["O", 0.3439, 0.0692, 0.5596], ["O", 0.8008, 0.9703, 0.7608], ["Al", 0.9835, 0.7594, 0.6103], ["O", 0.7275, 0.9799, 0.4763], ["O", 0.422, 0.9705, 0.3796], ["O", 0.1269, 0.5856, 0.6509], ["O", 0.565, 0.2474, 0.7322], ["Al", 0.7756, 0.8823, 0.4406], ["Al", 0.3038, 0.724, 0.4783], ["O", 0.5254, 0.825, 0.7726], ["Ba", 0.336, 0.7271, 0.3285], ["O", 0.0199, 0.9107, 0.3369], ["Al", 0.2223, 0.6954, 0.595], ["Ba", 0.3446, 0.8561, 0.8113], ["Al", 0.2113, 0.4497, 0.8216], ["Al", 0.9656, 0.4932, 0.8059], ["O", 0.5585, 0.6977, 0.2951], ["O", 0.7511, 0.9035, 0.3747], ["Al", 0.3914, 0.0189, 0.6156], ["Al", 0.9921, 0.5147, 0.3411], ["O", 0.7151, 0.4961, 0.4298], ["O", 0.3404, 0.6207, 0.603], ["O", 0.2123, 0.8705, 0.893], ["O", 0.7703, 0.3568, 0.4846], ["O", 0.4568, 0.7602, 0.5084], ["O", 0.954, 0.9868, 0.4272], ["Ba", 0.7978, 0.2887, 0.5796], ["O", 0.4821, 0.1575, 0.4613], ["O", 0.8321, 0.9387, 0.2868], ["Al", 0.5118, 0.2339, 0.6681], ["Al", 0.6524, 0.3331, 0.3082], ["O", 0.8698, 0.8051, 0.5831], ["Al", 0.4965, 0.1362, 0.5259], ["O", 0.0701, 0.3496, 0.573], ["O", 0.2304, 0.3794, 0.4083], ["O", 0.0218, 0.6174, 0.8582], ["O", 0.6733, 0.2337, 0.3583], ["Al", 0.3158, 0.3684, 0.4613], ["Al", 0.5514, 0.0727, 0.3371], ["O", 0.2165, 0.0164, 0.4107], ["Al", 0.5003, 0.3941, 0.58], ["O", 0.3954, 0.9633, 0.214], ["O", 0.3132, 0.6211, 0.8209], ["O", 0.9819, 0.5099, 0.2172], ["O", 0.7037, 0.7245, 0.4664], ["O", 0.1108, 0.9577, 0.5108], ["O", 0.104, 0.4435, 0.3452], ["Al", 0.3642, 0.0693, 0.2519], ["O", 0.0419, 0.3984, 0.8189], ["Al", 0.4261, 0.6158, 0.5469], ["Al", 0.1939, 0.0295, 0.3449], ["O", 0.849, 0.3896, 0.6904], ["O", 0.6215, 0.5818, 0.8749], ["Al", 0.1089, 0.0382, 0.4538], ["Al", 0.0529, 0.8006, 0.2967], ["O", 0.0005, 0.6133, 0.7537], ["Al", 0.3523, 0.3243, 0.8137], ["O", 0.2548, 0.1989, 0.3362], ["Al", 0.6072, 0.3489, 0.4696], ["Al", 0.421, 0.632, 0.7686], ["Al", 0.044, 0.7873, 0.8761], ["O", 0.2069, 0.3657, 0.66], ["O", 0.8809, 0.79, 0.726], ["O", 0.3079, 0.4786, 0.5086], ["O", 0.5875, 0.6472, 0.7786], ["O", 0.0477, 0.3802, 0.4684], ["O", 0.3167, 0.4269, 0.7774], ["O", 0.3137, 0.1548, 0.8032], ["Al", 0.1403, 0.4495, 0.5209], ["Al", 0.3572, 0.0043, 0.4317], ["O", 0.9186, 0.7891, 0.9087], ["Al", 0.4985, 0.2074, 0.795], ["Al", 0.174, 0.3163, 0.3458], ["O", 0.7327, 0.8571, 0.853], ["Al", 0.1096, 0.8014, 0.508], ["O", 0.6966, 0.4018, 0.2381], ["O", 0.5656, 0.3861, 0.6389], ["O", 0.1949, 0.6259, 0.5299], ["O", 0.0108, 0.169, 0.3489], ["Al", 0.6085, 0.9164, 0.5237], ["O", 0.3257, 0.4276, 0.3041], ["Al", 0.8667, 0.5402, 0.2497], ["O", 0.8379, 0.4586, 0.3097], ["Al", 0.7376, 0.3793, 0.7366], ["O", 0.5407, 0.4083, 0.3111], ["O", 0.8767, 0.9986, 0.6593], ["Al", 0.1306, 0.4726, 0.4136], ["O", 0.2588, 0.64, 0.4227], ["O", 0.3402, 0.8525, 0.6216], ["O", 0.1021, 0.7519, 0.5739], ["Ba", 0.8308, 0.1998, 0.4189], ["Al", 0.2597, 0.534, 0.661], ["O", 0.0862, 0.1153, 0.5833], ["O", 0.5411, 0.1016, 0.8229], ["Al", 0.7613, 0.6415, 0.6893], ["O", 0.4875, 0.4142, 0.4644], ["Al", 0.9833, 0.5533, 0.686], ["Al", 0.1867, 0.0032, 0.6881], ["Ba", 0.7742, 0.1362, 0.8284], ["O", 0.9762, 0.6667, 0.4812], ["O", 0.9661, 0.4894, 0.4054], ["Al", 0.8726, 0.516, 0.4517], ["O", 0.2182, 0.1972, 0.4831], ["O", 0.3425, 0.2044, 0.2354], ["O", 0.7149, 0.5225, 0.7388], ["Al", 0.9603, 0.972, 0.6116], ["O", 0.0673, 0.9149, 0.6424], ["Al", 0.3694, 0.3, 0.2889], ["O", 0.5232, 0.585, 0.3864], ["O", 0.25, 0.3394, 0.8628], ["O", 0.525, 0.371, 0.8142], ["Al", 0.6144, 0.5741, 0.4345], ["O", 0.2267, 0.952, 0.2921], ["Al", 0.7762, 0.7416, 0.8741], ["Al", 0.1729, 0.0075, 0.7805], ["O", 0.559, 0.1285, 0.6362], ["Al", 0.2237, 0.1264, 0.5442], ["H", 0.8541, 0.8834, 0.2659], ["H", 0.6246, 0.3943, 0.2174], ["H", 0.4849, 0.9775, 0.2192], ["H", 0.9684, 0.4203, 0.2199], ["H", 0.2406, 0.32, 0.8985], ["H", 0.2443, 0.8933, 0.927], ["H", 0.0693, 0.5939, 0.8827], ["H", 0.6019, 0.5143, 0.9002]]}, "definitions": "The barrier for holes is the channel's valence edge less the insulator's, and that for electrons is the insulator's conduction edge less the channel's. By our own rule, the glass's valence edge passes over one filled level for every 20 anions, which in oxides usually puts it 0.2 to 0.7 eV under the highest, and with nitrogen can put it further. Its conduction edge passes over up to as many empty levels that are spread over fewer than ten atoms.", "run_times": ["r²SCAN and HSE06 on the channel in our DFT code, 2 runs (3 to 12 atoms): 10 to 58 s each on 16 vCPUs (AMD EPYC).", "melt, quench and vibrations of the glass with PET-MAD, 6 runs (120 atoms): 1,122 to 2,583 s each on 4 vCPUs (AMD EPYC, Intel Xeon).", "r²SCAN relaxation of the glass in our DFT code, 6 runs (120 atoms): 113 to 193 s each on 16 vCPUs (AMD EPYC, Intel Xeon).", "levels of the glass in our DFT code, once with HSE06 and twice with dielectric-dependent PBE0, 6 runs (120 atoms): 149 to 321 s each on 16 vCPUs (AMD EPYC, Intel Xeon).", "melt and quench of the film with PET-MAD, 16 runs (154 atoms): 941 to 3,355 s each on 4 vCPUs (AMD EPYC, Intel Xeon).", "relaxation of the sheet on the film with PET-MAD and D3, 16 runs (190 atoms): 416 to 954 s each on 4 vCPUs (AMD EPYC, Intel Xeon).", "r²SCAN+rVV10 relaxation of the stack in our DFT code, 16 runs (190 atoms): 68 to 245 s each on 16 vCPUs (AMD EPYC, Intel Xeon)."]}